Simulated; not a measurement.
{"formula": "La2Cu3InGa4", "space_group": "P-4m2", "property": "Bader charges", "method": {"name": "r²SCAN, with Bader's analysis of the density", "program": "our DFT code", "known_error": "In our tests on over 100 crystals, our DFT code's and VASP's mean charges of an element differed by 0.01 e in the median, and by about 0.3 e at most, in perchlorates, where our DFT code's match a calculation with all the electrons."}, "notes": ["Sites are numbered by element in the order of the structure's list, and are given only where an element's atoms differ by 0.05 e or more.", "A Bader charge is not an oxidation state: in a salt it's usually smaller, and in an alloy it also counts how the atoms share the space.", "Our own script averages the atoms' charges, and gives any maximum of the density on a bond between two like atoms of a non-metal or metalloid to those atoms.", "Electrons between the atoms, as in an electride, count as an atom's unless the density has a maximum there."], "structure": {"cell": {"a": 4.288, "c": 10.556}, "sites": [["La", "2g", 0, 0.5, 0.2626], ["Cu", "1a", 0, 0, 0], ["Cu", "2g", 0, 0.5, 0.6201], ["In", "1b", 0.5, 0.5, 0], ["Ga", "1c", 0.5, 0.5, 0.5], ["Ga", "1d", 0, 0, 0.5], ["Ga", "2g", 0, 0.5, 0.8486]], "relaxed_in": "r²SCAN", "starting_structure": "a calculated one from the Alexandria database"}, "values": {"mean_charges_e": {"La": 1.5, "Cu": -0.53, "In": -0.11, "Ga": -0.32}, "charges_of_unlike_sites_e": {"Cu1": -0.37, "Cu2": -0.61, "Ga1": -0.19, "Ga2": -0.18, "Ga3": -0.46}, "mean_basin_volumes_Å3": {"La": 22.4, "Cu": 17.2, "In": 22.2, "Ga": 18.9}}, "ground_state": {"method": "r²SCAN", "program": "our DFT code", "energy_above_hull_meV_per_atom": 15, "magnetic_order": "none"}, "run_times": {"this_property": ["Our DFT code, r²SCAN single point with Bader charges (10 atoms, 432 k-points): 44 s on 4 vCPUs (AMD EPYC)."]}}